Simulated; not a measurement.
{"formula": "Zr6TaIr5", "space_group": "Cmmm", "property": "plasma frequency and Fermi velocity", "method": {"name": "r²SCAN", "program": "The DFT code and BoltzTraP2 26.3.1", "known_error": "In our tests on 28 metals, its plasma frequencies missed the measured ones by 13% in the median and were mostly too high, most of all in the magnets Fe and FeSn, at 1.7 and 2.6 times the measured."}, "notes": ["BoltzTraP2 interpolated the bands from 2800 irreducible k-points. The sums over the Fermi surface are at 300 K, without spin–orbit coupling. The plasma frequency is Drude's, unscreened. All electrons are taken to have one mean free path λ, which isn't calculated. Correlations that make electrons heavier are left out."], "structure": {"cell": {"a": 4.628, "b": 13.893, "c": 6.732}, "sites": [["Zr", "4k", 0, 0, 0.2528], ["Zr", "8n", 0, 0.3324, 0.2509], ["Ta", "2b", 0.5, 0, 0], ["Ir", "2c", 0.5, 0, 0.5], ["Ir", "4i", 0, 0.1683, 0], ["Ir", "4j", 0, 0.1676, 0.5]], "relaxed_in": "r²SCAN", "starting_structure": "a calculated one from the Alexandria database"}, "values": {"plasma_frequency_eV": 4.18, "rms_fermi_velocity_1e5_m_per_s": 4.89, "resistivity_times_mean_free_path_1e-16_ohm_m2": 14.3, "lowest_plasma_frequency_eV": 3.87, "highest_plasma_frequency_eV": 4.74, "resistivity_times_mean_free_path_along_best_axis_1e-16_ohm_m2": 11.6, "resistivity_times_mean_free_path_along_worst_axis_1e-16_ohm_m2": 16.2}, "ground_state": {"method": "r²SCAN", "program": "dft", "energy_above_hull_meV_per_atom": 117, "magnetic_order": "none"}, "notes_on_the_results": {"notes": ["The plasma frequency is 4.74 eV along c, 3.88 along b and 3.87 along a, with a root mean square of 4.18. On their own k-mesh, these sums have 0.51 states per eV and atom at the Fermi level.", "The resistivity times λ is 11.6 × 10⁻¹⁶ Ω m² along c, 16.1 along a and 16.2 along b, with a harmonic mean of 14.3."]}, "run_times": {"this_property": ["r²SCAN single point with band energies, 12 runs (12 atoms, 192 k-points): from 15 s (bands at 70 k-points) to 71 s (bands at 320 k-points) on 16 vCPUs, summing to 7.6 min.", "BoltzTraP2, band interpolation and Boltzmann transport, 5 runs (12 atoms, 9 bands): from 3 s (70 irreducible k-points) to 44 s (2,800 irreducible k-points) on 4 vCPUs (AMD EPYC), summing to 67 s.", "Together these used 2.1 vCPU-hours."]}}